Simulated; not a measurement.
{"formula": "AgSn2Sb", "space_group": "R-3m", "property": "Mössbauer parameters", "of": {"nucleus": "119Sn"}, "method": {"name": "r²SCAN+rVV10", "program": "dft", "known_error": "In our tests its isomer shifts missed 27 measured ones by 0.12 mm/s on average, and its splittings were typically a quarter off, and too large for tin(II)."}, "notes": ["The parameters are for atoms at rest. Velocities are for the γ ray of 23.87 keV. The splitting has the sign of eQVzz, for the excited level's tabulated quadrupole moment Q of −132 mb (Stone, IAEA, INDC(NDS)-0833, 2021).", "The isomer shift is against CaSnO₃ or SnO₂, from the density at the nucleus by a straight line that is fitted to the measured shifts of 27 sites. How well it ranks similar crystals hasn't been tested.", "Spin–orbit coupling is left out, which can move the gradients at and beside Sn and Sb. In our tests it moved some heavy elements' by next to nothing, and Bi's in Bi₂Se₃ by over half."], "structure": {"cell": {"a": 4.211, "c": 20.105}, "sites": [["Ag", "3a", 0, 0, 0], ["Sn", "6c", 0, 0, 0.2574], ["Sb", "3b", 0, 0, 0.5]], "relaxed_in": "r²SCAN+rVV10", "starting_structure": "a calculated one from the Alexandria database"}, "values": {"sites": {"Sn": {"isomer_shift_mm_per_s": 2.54, "quadrupole_splitting_mm_per_s": -0.1, "Vzz_1e21_V_per_m2": 1.23, "asymmetry": 0, "Vzz_axis": "along c"}}}, "ground_state": {"method": "r²SCAN+rVV10", "program": "dft", "energy_above_hull_meV_per_atom": 116, "magnetic_order": "none"}, "notes_on_the_results": {"notes": ["By Löwdin's projections, Sn's valence shell holds 1.68 s and 2.53 p electrons, of which the p orbital along the axis of Vzz holds 0.83 electrons, and the two across it 0.85 each on average. These counts move charge from anions to cations, so they compare only between sites with like neighbours, and to about 0.03 electron. In our tests an imbalance of under 0.2 electron followed the gradient poorly. In a few test crystals an s electron was worth about +3.6 mm/s of shift, and a p electron −0.4."]}, "run_times": {"this_property": ["r²SCAN+rVV10 single point with electric field gradients, 2 runs (4 atoms): 8 s (4,000 k-points) and 16 s (10,976 k-points) on 16 vCPUs.", "r²SCAN+rVV10 single point (4 atoms, 2,048 k-points): 19 s on 4 vCPUs (AMD EPYC).", "Together these used 7.7 vCPU-minutes."]}}